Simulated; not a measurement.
{"formula": "NaUBr6", "space_group": "C2", "property": "effective masses", "method": {"name": "r²SCAN+U without spin–orbit coupling or phonons, as the bare bands' conductivity masses, averaged over each edge's carriers at 300 K", "program": "The DFT code and BoltzTraP2 26.3.1"}, "notes": ["A carrier's mass is the harmonic mean over directions.", "The distance to the next band is the least at one k-point, among the states within 0.1 eV of the edge.", "The moments are held in their order, which a real crystal may have lost at 300 K. Another order, even of nearly the same energy, can halve or double a heavy mass.", "These masses can depend strongly on the U, and with the same U two codes differed by a quarter in one of our tests. Real carriers in such a crystal may hop as small polarons, which are left out.", "In reality an actinide's 5f bands are much changed by spin–orbit coupling and by correlation, which are left out, so the figures for any edge that is made of them are only a rough guide.", "The remaining notes are on the crystal's structure and ground state.", "The ground state's moments on uranium are the spins alone, without the orbital moments that spin–orbit coupling brings. The real moments on uranium, and their order, may be quite different, or they may vanish.", "In our tests on UO₂, CeO₂ and CeF₃, the gap in r²SCAN+U was about 1 to 3 eV too narrow (against the measured gaps in Chen and Kaltsoyannis, J. Phys. Chem. C 126, 11426, 2022; Lukens et al., Chemical Science, 2023; and Itoh et al., Journal of Luminescence, 2009).", "With spin–orbit coupling a gap in r²SCAN+U is usually too narrow, so it needn't be nearer the real one than the gap without.", "r²SCAN+U can choose the wrong magnetic order, or give one to a crystal that really has none."], "caution": "Some of these results are doubtful; see the notes after them.", "structure": {"cell": {"a": 7.067, "b": 12.261, "c": 7.153, "beta": 110.72}, "sites": [["Na", "2a", 0, 0, 0], ["U", "2b", 0, 0.1748, 0.5], ["Br", "4c", 0.2356, 0.3288, 0.7374], ["Br", "4c", 0.2367, 0.0186, 0.7364], ["Br", "4c", 0.2352, 0.1734, 0.2747]], "relaxed_in": "r²SCAN+U (U = 1 eV on uranium)", "starting_structure": "a calculated one, made by putting other elements into a structure from the Materials Project or the Crystallography Open Database and relaxing it with the learned potential PET-OMat"}, "values": {"electron_mass_mₑ": 17, "electron_masses_by_direction_mₑ": {"at 13° from [101]": 13, "along b": 17, "at 13° from [10−1]": 24}, "electron_density_of_states_mass_mₑ": 19, "effective_density_of_conduction_states_at_300_K_per_cm3": 2.1e+21, "distance_to_the_next_conduction_band_of_its_spin_eV": 0.0, "hole_mass_mₑ": 3.2, "hole_masses_by_direction_mₑ": {"along b": 2.2, "at 6° from [101]": 2.4, "at 6° from [10−1]": 22}, "hole_density_of_states_mass_mₑ": 4.1, "effective_density_of_valence_states_at_300_K_per_cm3": 2.1e+20, "distance_to_the_next_valence_band_of_its_spin_eV": 0.02}, "ground_state": {"method": "r²SCAN+U", "program": "dft", "energy_above_hull_meV_per_atom": 12, "magnetic_order": "antiferromagnetic"}, "notes_on_the_results": {"notes": ["The magnetic cell is twice as large as the crystal's primitive cell. That folds the bands, so the next band can be the same one, brought from another wavevector.", "The remaining notes are on the crystal's structure and ground state.", "The crystal lies 12 meV per atom above another structure of this formula, one built by analogy with a form of BaUI₆, in space group C2/c.", "The spins lie 7.1 Å or more apart and hardly couple, so they would be paramagnetic at all but the lowest temperatures."], "on_the_method": {"known_error": "We have no test on magnets or on bands as narrow as its electrons' and holes', whose masses depend strongly on the functional and the U, and whose real carriers often hop as small polarons."}}, "run_times": {"this_property": ["r²SCAN+U single point with band energies, 5 runs (16 atoms, 80 k-points, spin-polarised): from 1.7 min (bands at 211 k-points) to 11 min (bands at 320 k-points) on 16 vCPUs, summing to 22 min.", "BoltzTraP2, band interpolation and Boltzmann transport (16 atoms, 22 bands, 380 irreducible k-points): 6 s on 4 vCPUs (AMD EPYC).", "Together these used 6.0 vCPU-hours."]}}